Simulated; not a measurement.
{"formula": "BaAuZn2P", "space_group": "I4mm", "property": "electric field gradients and quadrupole couplings", "method": {"name": "r²SCAN", "program": "dft", "known_error": "These runs use's own PAW data, which differ from the ground state's."}, "notes": ["The gradients are for atoms at rest. Vzz is the tensor's principal value of largest size. A coupling is the size of eQVzz/h, for the isotope's tabulated quadrupole moment Q (Stone, IAEA, INDC(NDS)-0833, 2021).", "Spin–orbit coupling is left out, which can move the gradients at and beside Au. In our tests it moved some heavy elements' by next to nothing, and Bi's in Bi₂Se₃ by over half."], "caution": "Some of these results are doubtful; see the notes after them.", "structure": {"cell": {"a": 4.353, "c": 11.256}, "sites": [["Ba", "2a", 0, 0, 0], ["Au", "2a", 0, 0, 0.3679], ["Zn", "4b", 0, 0.5, 0.2426], ["P", "2a", 0, 0, 0.6052]], "relaxed_in": "r²SCAN", "starting_structure": "a calculated one from the Open Quantum Materials Database"}, "values": {"sites": {"Ba": {"Vzz_1e21_V_per_m2": 6.79, "asymmetry": 0.0, "isotope": "137Ba", "quadrupole_coupling_size_MHz": 38.7, "highest_NQR_line_MHz": 19.4}, "Au": {"Vzz_1e21_V_per_m2": -9.94, "asymmetry": 0.0, "Vzz_axis": "along c (towards a neighbouring P)", "isotope": "197Au", "quadrupole_coupling_size_MHz": 131, "highest_NQR_line_MHz": 65.7}, "Zn": {"Vzz_1e21_V_per_m2": 2.74, "asymmetry": 0.32, "isotope": "67Zn", "quadrupole_coupling_size_MHz": 8.07, "highest_NQR_line_MHz": 2.37}, "P": {"Vzz_1e21_V_per_m2": 2.52, "asymmetry": 0.0}}}, "ground_state": {"method": "r²SCAN", "program": "dft", "energy_above_hull_meV_per_atom": 79, "magnetic_order": "none"}, "notes_on_the_results": {"notes": ["By Löwdin's projections in the DFT code, Au's d orbitals hold 9.71 electrons, and dxy + dx²−y² − (dxz + dyz)/2 − dz² is +0.01, with z along the axis of Vzz. These counts move charge from anions to cations, so they compare only between sites with like neighbours, and to about 0.03 electron. A positive imbalance makes Vzz more positive, but uneven p orbitals, which aren't counted, often outweigh it.", "The gradient at Au is less sure than the known error says. Those of linear gold(I) were 11 to 38% too small, and those of square-planar gold(III) up to 1.9 mm/s off, most of all where the measured one is near zero.", "At Ba, Zn and P, a coarser mesh of k-points may change the gradient by up to a quarter, or by 0.04 × 10²¹ V/m² where it is small."]}, "run_times": {"this_property": ["r²SCAN single point with electric field gradients (5 atoms, 4,000 k-points): 87 s on 4 vCPUs (Intel Xeon).", "r²SCAN single point with electric field gradients on a coarser k-mesh as a check (5 atoms, 1,728 k-points): 28 s on 4 vCPUs (Intel Xeon).", "r²SCAN single point (5 atoms, 864 k-points): 20 s on 4 vCPUs (AMD EPYC).", "Together these used 9.0 vCPU-minutes."]}}